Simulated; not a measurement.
{"material": "amorphous Al₈₄Si₁₆ oxide", "nominal_atomic_percent": {"Al": 32.56, "O": 61.24, "Si": 6.2}, "how_its_cells_were_made": "The learned potential PET-MAD-S 1.6 cooled 6 melts of about 98 atoms (starting temperature 3100 to 3600 K) at 69 to 79 K/ps, with its pressure corrected to DFT's, to 45% of their starting temperature, and then to 300 K in a few ps. VASP, in r²SCAN+rVV10 without spin, then relaxed each glass's atoms and volume at 0 K. Springs kept the hot anions from pairing. So fast a quench leaves more disorder than a real glass has, and the composition may really crystallise or unmix.", "cell": "Number 1 of 6. One cell's values scatter about the glass's.", "atoms_in_the_cell": {"Al": 32, "O": 60, "Si": 6}, "structure": {"method": "A learned potential's quench, last relaxed in r²SCAN+rVV10 by our DFT code.", "cubic_cell_side_angstrom": 10.32, "positions_angstrom": {"Al": [[4.64, 6.96, 7.31], [5.7, 6.37, 1.4], [3.11, 8.36, 9.37], [7.23, 10.23, 4.7], [8.95, 4.84, 7.42], [9.15, 1.71, 5.89], [5.22, 0.54, 3.01], [0.27, 2.14, 0.52], [7.24, 6.99, 5.85], [9.72, 7.98, 10.16], [0.27, 7.17, 7.12], [2.58, 4.98, 7.15], [3.07, 0.28, 1.05], [10.05, 6.98, 2.44], [0.51, 5.66, 9.76], [3.57, 10.28, 7.15], [2.31, 0.51, 4.11], [9.63, 9.02, 5.0], [5.74, 1.42, 10.13], [7.03, 6.33, 9.05], [1.79, 4.71, 1.88], [3.74, 5.45, 9.99], [9.91, 3.78, 3.16], [4.31, 8.71, 5.07], [0.59, 9.99, 7.89], [4.29, 6.09, 4.71], [8.1, 9.55, 8.93], [7.73, 3.11, 9.5], [2.87, 7.47, 2.17], [0.13, 2.77, 8.1], [0.12, 10.23, 2.06], [7.77, 1.9, 2.17]], "O": [[7.93, 0.24, 7.58], [3.45, 4.06, 8.66], [5.3, 0.28, 7.39], [8.98, 0.34, 4.82], [3.91, 1.66, 10.05], [0.34, 3.6, 1.55], [8.94, 6.48, 6.86], [0.82, 10.15, 3.64], [6.91, 2.5, 0.68], [2.29, 9.64, 8.42], [2.62, 2.34, 4.24], [4.06, 5.56, 6.4], [2.79, 8.75, 0.83], [3.49, 6.72, 8.76], [7.83, 4.76, 8.83], [3.04, 10.1, 5.45], [0.56, 7.27, 8.93], [5.06, 0.15, 1.14], [5.47, 9.86, 4.45], [9.36, 1.31, 1.69], [4.84, 8.76, 9.51], [6.38, 6.79, 7.51], [3.11, 3.52, 1.85], [5.11, 2.28, 3.13], [1.69, 3.6, 6.44], [8.09, 3.33, 3.21], [6.47, 2.2, 8.57], [0.19, 1.23, 7.14], [7.81, 8.61, 5.36], [5.53, 7.23, 5.17], [6.22, 8.04, 1.42], [0.13, 4.61, 8.41], [3.95, 6.3, 1.36], [9.96, 8.65, 1.47], [9.02, 3.19, 6.92], [3.42, 0.26, 2.79], [9.93, 7.72, 3.99], [1.45, 2.45, 9.35], [4.04, 8.48, 6.83], [7.08, 1.58, 5.77], [3.5, 7.56, 3.84], [6.91, 10.21, 10.06], [3.16, 1.66, 7.51], [9.33, 2.43, 9.55], [1.45, 6.47, 2.26], [2.01, 5.18, 0.13], [10.26, 2.65, 4.64], [4.08, 4.58, 3.98], [0.15, 8.85, 6.6], [1.26, 4.44, 3.74], [7.42, 5.35, 5.05], [9.69, 6.33, 0.63], [1.57, 6.24, 6.61], [9.82, 9.63, 9.27], [9.17, 5.43, 3.05], [1.37, 0.77, 1.02], [7.04, 0.55, 2.95], [5.69, 5.72, 10.06], [7.99, 7.83, 9.43], [6.51, 5.43, 2.54]], "Si": [[3.84, 3.21, 3.24], [3.02, 2.45, 8.86], [7.67, 4.96, 3.52], [5.8, 9.17, 0.39], [6.61, 1.12, 7.26], [1.43, 3.32, 4.9]]}}, "density": {"method": "The volume that VASP's r²SCAN+rVV10 gave after the learned potential's quench.", "known_error": "It was 4% from the measured density (root mean square) in 45 oxide glasses and dense films.", "g_per_cm3": 3.01}, "thermal_conductivity": {"method": "Calculated by the harmonic theory of Allen and Feldman, in r²SCAN+rVV10 without spin, by our plane-wave PAW DFT code. That relaxed the cell's atoms again at its volume, to 0.003 eV/Å, and found its force constants by perturbation theory, at 500 eV and Γ. They were interpolated to 4×4×4 wavevectors, with the long-ranged forces of the Born charges. A mode's diffusivity sums its couplings to the others by the heat flux, and we gave that sum's delta function a Gaussian's standard deviation of 1.6 meV, which is four spacings of the lower half of the modes. The modes have Bose–Einstein statistics, and the structure is frozen at every temperature. Anharmonicity, the long free paths of sound waves, any electrons' heat and a film's interfaces are left out.", "known_error": "It usually reads low, and it failed its check on films. For about 55 bulk oxide glasses at room temperature, it gave a median 0.8 of the measured value, and 0.65 to 1.1 for eight in ten. About a quarter of those were measured as diffusivities, which we multiplied by our own heat capacities. For 19 oxide and nitride films the median was 0.8 too, but that range was 0.5 to 1.6, and it predicted the changes between one laboratory's films no better than assuming none. In–Zn and In–Ga–Zn oxides read 0.45 to 0.75, and no oxide of Hf or Zr could be checked. Other temperatures are nearly unchecked, and the cold values can be much lower still, as Si₃N₄'s was at 100 K.", "at_300_k_w_per_m_k": 1.31, "along_x_y_and_z_at_300_k_w_per_m_k": [1.34, 1.33, 1.27], "by_temperature_w_per_m_k": {"100 K": 0.509, "150 K": 0.799, "200 K": 1.02, "250 K": 1.19, "300 K": 1.31, "400 K": 1.47, "500 K": 1.56, "600 K": 1.62}}, "dielectric_response": {"method": "Perturbation theory in r²SCAN+rVV10 by our DFT code, on a shifted 2×2×2 mesh, with the ions' part from the harmonic modes at Γ. One soft mode can dominate that part in a cell.", "known_error": "These weren't themselves checked against measurements. In 356 oxide cells both constants were a median 2% above those of a method in VASP, whose static constant erred by about 25% against measured oxides. That one was 1.6 to 1.8 times too high for five of nine films with much La or Zr, and only 0.4 to 0.6 of the four highest measured constants, those of Nb₂O₅, SrTa₂O₆, LaLuO₃ and a bismuth borate.", "electronic_dielectric_constant": 2.71, "static_dielectric_constant": 7.7, "mean_born_charges_e": {"Al": 2.76, "O": -1.78, "Si": 3.1}}, "run_times": ["r²SCAN+rVV10 relaxation, perturbation theory with a field and Allen–Feldman sums in our DFT code (98 atoms): 321 s on 16 vCPUs (AMD EPYC)."]}